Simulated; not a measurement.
{"formula": "Zr2AtBr5", "space_group": "Amm2", "property": "refractive index and optical absorption", "method": {"name": "r²SCAN+rVV10 by independent particles, moved to HSE06's gap, without excitons, local fields, phonons or spin–orbit coupling", "program": "dft", "known_error": "In our tests on 54 crystals with direct gaps over 1.2 eV, it missed the refractive index measured below the gap by 3% on average, while Abbe numbers were about a quarter too high, and absorption near the edge was often only half the measured."}, "notes": ["Coordinates of k are in the reciprocal axes of the conventional cell.", "The remaining notes are on the crystal's structure and ground state.", "Nearly all the compounds of At from which the hull is built are copies of like elements' compounds, so a missing competing phase is likelier than usual.", "Spin–orbit coupling, left out unless a result names it, is strong in At. In our r²SCAN tests it raised four astatides' formation energies by 0.2 eV per At atom, lowered KAtF₄'s by as much, and narrowed the astatides' gaps by up to 0.9 eV."], "caution": "Some of these results are doubtful; see the notes after them.", "structure": {"cell": {"a": 6.309, "b": 11.714, "c": 7.123}, "sites": [["Zr", "4c", 0.2629, 0, 0], ["At", "2a", 0, 0, 0.3512], ["Br", "2b", 0.5, 0, 0.6854], ["Br", "4d", 0, 0.1585, 0.8453], ["Br", "4e", 0.5, 0.168, 0.1443]], "relaxed_in": "r²SCAN+rVV10", "starting_structure": "a guess, made by putting other elements into another crystal's structure, with its cell estimated from like compounds, by learned potentials and a fit to DFT's volumes"}, "values": {"refractive_index_at_long_wavelengths": 2.74, "electronic_permittivity": 8.31, "refractive_index_at_589_nm": 1.72, "refractive_index_at_589_nm_by_polarisation": {"along a": 0.79, "along b": 2.12, "along c": 2.25}, "birefringence_at_long_wavelengths": 1.932, "birefringence_at_589_nm": 1.46, "abbe_number": null, "onset_of_direct_absorption_at_1_per_μm_eV": 1.13, "onset_above_band_gap_eV": 0.32, "onset_of_direct_absorption_at_10_per_μm_eV": 1.28, "direct_absorption_at_589_nm_per_μm": 20, "efficiency_of_an_ideal_solar_cell_0.5_μm_thick_by_direct_absorption_percent": 20.7}, "ground_state": {"method": "r²SCAN+rVV10", "program": "dft", "energy_above_hull_meV_per_atom": 7, "magnetic_order": "none"}, "notes_on_the_results": {"notes": ["Every transition is moved up by 0.58 eV, which makes the least direct gap 1.03 eV, as in HSE06. The band gap in HSE06 is 0.81 eV, and without phonons nothing is absorbed between the two.", "The transition across r²SCAN+rVV10's least direct gap, at the zone-boundary point k = (0.5, 0.5, 0.5), is forbidden or nearly so: its Kane energy 2|p|²/m is under 0.01 eV. The first transition at that point whose mean Kane energy is 1 eV or more lies 0.30 eV higher.", "Some polarisation reaches 1 per μm at 1.06 eV, and each has done so by 2.74 eV. But they don't all reach it at once until 3.13 eV. By axis, it is first reached at 1.06 eV along a, 1.28 eV along b and 2.74 eV along c.", "Up to 8 eV, the mean ε₂, smoothed by 0.1 eV, has 5 peaks, of which the lowest in energy and the most prominent are 18 at 1.4 eV, 4.1 at 4.7 eV, 4.2 at 5.8 eV and 5.2 at 7.7 eV.", "Light of 589 nm lies above the direct gap, so the index there is the real part of a complex one, which we haven't tested and which can change fast with the wavelength. The mean index doesn't rise from 656 nm to 486, where it is 1.87 and 1.68, so it has no Abbe number.", "The mean indices, the absorption, its onsets and the efficiency are from n and k averaged over the three principal polarisations, whose permittivities are the eigenvalues of the complex tensor. The electronic permittivity is the mean of those eigenvalues in the static limit, and so needn't be the mean index squared. At 589 nm the three polarisations have indices of 0.79, 2.12 and 2.25, and coefficients 4πk/λ of 60, 0.37 and 0.36 per μm. Where the polarisations differ much, a real film or powder can be far from their mean, depending on its grains' size and orientation. For the first polarisation, ε₁ is negative, and a flat face would reflect 72% of the light, so the coefficient says how fast light dies away inside the crystal, and not how much of a beam is absorbed. Strong transitions at lower photon energies push at least one polarisation's ε₁ near or below zero there. Local fields and those transitions' lifetimes would move and weaken that resonance, so the values at this wavelength are only rough.", "Sunlight (AM1.5G) offers 53.9 mA/cm² above the band gap of 0.81 eV, of which a film 500 nm thick on a mirror, with no reflection at its front, absorbs 43.3 by direct transitions. With only the radiative loss of a perfect absorber with that gap, a film's efficiency would be 20.7%. That is as uncertain as the absorption near the edge.", "The shift exceeds the gap that it corrects, so the strength of the absorption near the edge is uncertain. Local fields would lower the index and the absorption most for light polarised perpendicular to its chains. If p, d or f levels of At form a band edge, spin–orbit coupling mixes them, which can brighten a weak or forbidden transition, though not one that parity forbids, and can shrink the spread between polarisations.", "The onsets share the error of HSE06's gap. In our tests on 27 semiconductors to which it gave under 1 eV, HSE06 missed the measured gap by 0.2 eV on average.", "The remaining notes are on the crystal's structure and ground state.", "In r²SCAN+rVV10, a gap as narrow as this crystal's is often half the real one, or less."]}, "run_times": {"this_property": ["HSE06 single point with band energies, 2 runs (8 atoms, 64 k-points): 25 s (bands at 1 k-point) and 55 s (bands at 3 k-points) on 16 vCPUs (Intel Xeon).", "r²SCAN+rVV10 single point with independent-particle optics, 2 runs (8 atoms, 120 k-points): 39 s (1 k-point for the optics, 22 empty bands) and 14 min (56 empty bands, k·p interpolation between the k-points) on 4 vCPUs (Intel Xeon).", "Together these used 82 vCPU-minutes."]}}